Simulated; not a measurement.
{"formula": "ZrRuZn2", "space_group": "Pmmn", "property": "orbital make-up of the electronic states", "method": {"name": "r²SCAN, with Löwdin's projections of the states", "program": "our DFT code", "known_error": "In our tests on 61 crystals, our DFT code and VASP agreed within 0.05 eV on a centre and 1 point on a share nine times in ten, but another choice of orbitals often changes a share by 10 to 60% of itself, and typically moves a centre by 0.1 eV, or by 0.3 for an early metal's d and 0.7 for a metal's p."}, "notes": ["Our DFT code projects the states on free atoms' orbitals, made orthogonal by Löwdin's method, and our own script averages over energy, so counts and shares are approximate.", "A shell's centre is the mean energy of the middle 80% of its filled states, over all its element's atoms, and its marks are the means around their 10% and 90% points. Its count includes its share of the bonds, so a formally empty shell has one too.", "In our tests against measurement (in arXiv:1505.05245 and arXiv:2007.11150), r²SCAN put the d states of Zn and Cd 1.6 to 3.2 eV too high.", "Energies are from the Fermi level, and states are counted down to −12 eV, or −17 for Zr 4d and Zn 3d. A shell may have gaps between its marks, so its centre is a mean and needn't be a level. Weight in a distant band can pull a mark far out, and the centre too.", "Densities of states are of both spins, and are converged to about 5%, except beside narrow peaks and in dips. Those at the Fermi level are averaged over about 0.1 eV, so beside a steep edge they take in its tail.", "The rest of the states lies in shells that aren't named, such as most elements' outer s, or in no orbital, as between the atoms. Most metals' empty p shells aren't projected on, so their neighbours' counts and shares take in part of that weight."], "values": {"filled_shells": {"Zr 4d": {"electrons_per_atom": 3.4, "centre_eV": -2.46, "lower_mark_eV": -5.7, "upper_mark_eV": -0.4}, "Ru 4d": {"electrons_per_atom": 7.7, "centre_eV": -2.16, "lower_mark_eV": -4.1, "upper_mark_eV": -0.8}, "Zn 3d": {"electrons_per_atom": 9.9, "centre_eV": -7.5, "lower_mark_eV": -7.8, "upper_mark_eV": -7.1}}, "states_at_the_fermi_level_per_eV_per_atom": 0.54, "mean_states_per_eV_per_atom_in_ranges_from_the_fermi_level": {"−1.5 to 0 eV": 0.61, "−0.3 to 0 eV": 0.61, "0 to 0.3 eV": 0.51, "0 to 1.5 eV": 0.42}, "shares_at_the_fermi_level_percent": {"Zr 4d": 41, "Ru 4d": 28, "Zn 3d": 1, "the rest": 30}, "states_at_the_fermi_level_per_eV_per_atom_of_its_element": {"Zr 4d": 0.87, "Ru 4d": 0.6, "Zn 3d": 0.014}}, "structure": {"origin_choice": 2, "cell": {"a": 4.576, "b": 5.487, "c": 4.96}, "sites": [["Zr", "2a", 0.25, 0.25, 0.1325], ["Ru", "2b", 0.25, 0.75, 0.1755], ["Zn", "4e", 0.25, 0.505, 0.6466]], "relaxed_in": "r²SCAN", "starting_structure": "a calculated one from the Alexandria database"}, "ground_state": {"method": "r²SCAN", "program": "our DFT code", "energy_above_hull_meV_per_atom": 121, "magnetic_order": "none"}, "notes_on_the_results": {"notes": ["Within 1.5 eV of the Fermi level the density of states, per eV and atom and averaged over about 0.1 eV, is highest (0.79) at −1.25 eV. Within 1.5 eV of the Fermi level it is lowest (0.29) at +0.85 eV."]}, "run_times": {"this_property": ["Our DFT code, r²SCAN single point with density of states (8 atoms, 392 k-points, 2,184-point k-mesh for the density of states): 38 s on 16 vCPUs (Intel Xeon)."]}}